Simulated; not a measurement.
{"formula": "Sr4AuN2", "space_group": "Cmcm", "property": "Mössbauer parameters", "of": {"nucleus": "197Au"}, "method": {"name": "r²SCAN+rVV10", "program": "dft", "known_error": "Those of linear gold(I) were 11 to 38% too small, and those of square-planar gold(III) up to 1.9 mm/s off, most of all where the measured one is near zero."}, "notes": ["Spin–orbit coupling is left out, which can move the gradients at and beside Au. In our tests it moved some heavy elements' by next to nothing, and Bi's in Bi₂Se₃ by over half.", "The line was fitted to shifts from −1.47 to +2.45 mm/s, so one outside that range may be further off."], "values": {"sites": {"Au": {"isomer_shift_mm_per_s": null, "quadrupole_splitting_mm_per_s": 1.65, "Vzz_1e21_V_per_m2": 14.1, "asymmetry": 0.8, "Vzz_axis": "along c"}}}, "structure": {"cell": {"a": 3.924, "b": 12.901, "c": 13.458}, "sites": [["Sr", "4a", 0, 0, 0], ["Sr", "4c", 0, 0.4275, 0.25], ["Sr", "8f", 0, 0.2618, 0.5997], ["Au", "4c", 0, 0.1166, 0.25], ["N", "8f", 0, 0.3629, 0.0665]], "relaxed_in": "r²SCAN+rVV10", "starting_structure": "a calculated one from the Alexandria database"}, "ground_state": {"method": "r²SCAN+rVV10", "program": "dft", "energy_above_hull_meV_per_atom": 76, "magnetic_order": "none"}, "notes_on_the_results": {"notes": ["The parameters are for atoms at rest. Velocities are for the γ ray of 77.3 keV. The splitting has the sign of eQVzz, for the ground level's tabulated quadrupole moment Q of +547 mb (Stone, IAEA, INDC(NDS)-0833, 2021).", "At Au the isomer shift comes out as +8.09 mm/s.", "By Löwdin's projections in the DFT code, Au's d orbitals hold 9.72 electrons, and dxy + dx²−y² − (dxz + dyz)/2 − dz² is −0.01, with z along the axis of Vzz. These counts move charge from anions to cations, so they compare only between sites with like neighbours, and to about 0.03 electron. A positive imbalance makes Vzz more positive, but uneven p orbitals, which aren't counted, often outweigh it.", "The isomer shift is against a source in Pt, from the density at the nucleus by a straight line that is fitted to the measured shifts of 12 sites. It misses those by nearly a fifth of their range, so the shift isn't given as a value."]}, "run_times": {"this_property": ["r²SCAN+rVV10 single point with electric field gradients (14 atoms, 576 k-points): 65 s on 4 vCPUs (Intel Xeon).", "r²SCAN+rVV10 single point with electric field gradients on a coarser k-mesh as a check (14 atoms, 324 k-points): 94 s on 4 vCPUs (Intel Xeon).", "r²SCAN+rVV10 single point (14 atoms, 324 k-points): 18 s on 16 vCPUs (AMD EPYC).", "Together these used 15 vCPU-minutes."]}}